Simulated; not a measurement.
{"material": "amorphous SiO₂/largely crystalline HfO₂ with an oxide layer of Ga", "family": "dipole layers between amorphous silica and largely crystalline hafnia", "design": {"dopant": "Ga", "codopant": null, "share": 50}, "added_cations_1e14_per_cm2": {"Ga": 7.26}, "method": "Learned potentials made this structure. NEP89 quenched the two films, and PET-MAD relaxed them, and then, with every mass set to 25 u, melted the middle of the stack at 5000 K, held it at 3200 K for 4.5 ps, cooled it to 1400 K in 9 ps and then to 100 K, and relaxed it. r²SCAN at 500 eV (PAW, Γ point, dipole correction) then relaxed it for up to 12 steps, towards 0.12 eV/Å. Atoms tagged 0 stayed where the potentials put them, and those tagged 2 moved as one body. The undoped stacks' and crystalline oxides' values were calculated beforehand in the DFT code, with the same PAW files. A threshold shift is the vacuum step of a blank, which is the same stack with a layer of HfO₂, less this stack's.", "check_against_measurements": "This method missed its check: for six elements, differences between mean shifts were 0.32 V off, where 0.25 was allowed and predicting no change gives 0.44. That supports a large change's direction, and not its size. The other quantities are unchecked. No measured shift was compared for Ga.", "limits": "There is no silicon channel, gate metal or fixed charge, and the layer was put at the interface by hand. The potentials have no explicit long-range electrostatics. PET-MAD's energies favour large dipoles more than r²SCAN's do, so it probably exaggerates differences between layers. The slab's free faces can set its gap. The melt's height is fixed by an assumed volume for each oxide, which the added thickness mostly repeats.", "note": "This is one small glass. Its step scatters from glass to glass by 0.6 to 1.2 V, depending on the layer, so only the mean of many is a prediction. A state's shares are as the DFT code divides it among the atoms, and another division would give other shares.", "zero_of_the_shifts": "The blank only adds HfO₂ to HfO₂, which should shift nothing, yet its vacuum step lies 0.26 ± 0.05 V from that of the stack with no layer, for an unknown cause. So the zero of these shifts is unsure by about that much, and those from the blank were mostly more negative than the measured ones.", "threshold_shift_of_all_cells_V": {"mean": 0.137, "standard_error": 0.067, "cells": 128, "mean_from_the_stack_with_no_layer": 0.402}, "r2SCAN": {"vacuum_step_hafnia_less_silica_eV": -1.75, "slab_gap_eV": 3.458, "highest_filled_state_shares": {"O": 0.96, "Si": 0.01, "Hf": 0.0, "Ga": 0.03}, "lowest_empty_state_shares": {"O": 0.53, "Si": 0.04, "Hf": 0.06, "Ga": 0.36}, "threshold_shift_V": 0.158, "largest_force_left_eV_per_angstrom": 0.938, "dopants": {"Ga": {"effective_coordination_number": 4.12, "oxygen_bond_angstrom": 1.88, "share_of_its_oxygens_on_Si": 0.39, "share_of_its_oxygens_on_Hf": 0.57}}, "Si_O_Si_bridges": 43, "oxygens_on_one_Si": 10, "O_O_bonds": 0}, "structure_from_the_learned_potentials": {"cell_angstrom": [10.5, 10.5, 28.0], "elements": "O O O Si O Si O Si O O O Si Si O Si O Si O O Si O O O Si Si O O O Si Si O Si O Si O Si O Si O Si O O Si O Si O O O O Si O O O O O O O O O O Si O Si O Si O O O O O Si O O O O O Hf O Hf Hf Hf Hf O O O O Hf O O Hf O O Hf O O Hf O O Hf O O O Hf O O O O Hf O Hf Hf O O O Hf O Hf O Hf O Hf O O Hf O O O O O O O O O O Hf Hf O Hf O Hf O O Hf O O O Ga O Ga Ga O Ga O O O Ga O O Ga Ga O O O Ga", "tags": "00010110010111000001011011011100011010101001101101001010110000110101000111112111221121212222221222112111212122122211121211122221211211212212211211111111111111111111", "positions_angstrom": [[5.747, 2.725, 7.488], [1.735, 3.892, 5.519], [0.318, 4.396, 7.665], [6.212, 3.169, 8.963], [6.294, 5.914, 7.348], [6.22, 5.287, 10.916], [1.493, 4.067, 10.173], [0.259, 4.372, 6.038], [9.318, 0.576, 5.257], [8.114, 8.665, 10.981], [5.131, 6.697, 5.252], [9.65, 8.195, 11.212], [0.589, 4.95, 9.148], [0.685, 2.061, 11.598], [8.843, 1.992, 5.917], [10.344, 5.91, 5.635], [7.461, 5.685, 8.45], [9.013, 8.357, 5.897], [1.593, 8.544, 7.621], [6.508, 9.054, 11.216], [6.5, 4.325, 5.297], [5.53, 8.901, 9.874], [0.198, 8.809, 12.318], [5.953, 2.95, 5.898], [1.451, 7.941, 9.103], [5.818, 8.406, 12.533], [3.918, 0.04, 8.484], [9.66, 4.987, 9.943], [8.02, 6.448, 15.745], [4.206, 8.937, 8.908], [9.634, 3.344, 5.428], [9.035, 6.769, 6.099], [1.346, 0.962, 8.29], [1.253, 3.545, 11.687], [5.908, 2.469, 12.306], [6.416, 5.857, 5.718], [0.057, 8.319, 9.849], [2.049, 9.017, 6.139], [6.436, 1.784, 9.724], [10.226, 0.905, 8.32], [6.926, 6.34, 9.834], [4.352, 7.884, 7.591], [3.193, 3.701, 6.247], [1.399, 6.331, 9.016], [9.191, 5.163, 11.489], [0.735, 9.336, 5.281], [2.878, 8.418, 9.778], [7.625, 4.828, 11.729], [9.304, 1.963, 7.486], [6.857, 1.66, 11.278], [8.743, 6.346, 7.672], [9.842, 10.011, 7.594], [10.381, 4.355, 12.422], [4.4, 3.028, 5.334], [6.673, 0.107, 11.608], [3.531, 5.275, 6.728], [5.424, 4.143, 10.017], [2.532, 3.714, 12.6], [7.236, 1.981, 5.582], [2.794, 10.474, 6.246], [9.833, 9.723, 5.994], [7.792, 6.409, 5.144], [9.744, 1.332, 11.429], [8.383, 2.242, 11.394], [3.943, 6.858, 6.354], [9.804, 0.75, 9.894], [7.516, 4.09, 8.767], [9.539, 6.689, 11.825], [2.828, 7.73, 5.541], [3.059, 2.506, 7.369], [2.815, 0.906, 7.599], [7.181, 0.796, 14.517], [2.126, 2.813, 19.226], [1.11, 5.724, 16.927], [4.925, 3.111, 14.93], [9.563, 0.512, 12.792], [0.408, 5.687, 22.426], [2.954, 7.886, 13.739], [9.042, 3.844, 17.184], [0.403, 1.521, 18.759], [2.159, 8.352, 21.321], [7.407, 5.688, 22.426], [7.302, 2.79, 17.161], [0.393, 3.055, 17.342], [7.408, 6.94, 20.842], [4.13, 5.755, 14.343], [9.157, 8.351, 21.324], [5.676, 2.856, 19.162], [7.405, 4.216, 21.038], [5.654, 3.1, 21.328], [0.406, 9.467, 21.038], [9.156, 4.54, 22.853], [7.408, 0.436, 22.432], [7.405, 1.69, 20.85], [9.579, 2.829, 15.032], [0.407, 0.435, 22.432], [5.662, 9.789, 22.853], [2.157, 4.538, 22.856], [3.89, 6.693, 18.661], [2.037, 4.151, 15.264], [7.41, 9.469, 21.035], [2.115, 0.318, 19.137], [7.435, 6.714, 18.668], [9.076, 2.83, 19.105], [5.652, 1.732, 22.804], [3.217, 7.752, 16.932], [2.155, 6.98, 22.794], [0.448, 6.683, 18.655], [5.657, 6.983, 22.796], [3.906, 5.688, 22.424], [5.551, 4.004, 17.454], [3.904, 4.215, 21.036], [9.155, 9.787, 22.856], [9.159, 1.73, 22.804], [2.189, 4.056, 17.576], [8.197, 7.608, 16.927], [2.612, 6.41, 15.541], [2.154, 1.728, 22.807], [9.301, 9.454, 17.439], [5.654, 4.542, 22.85], [3.899, 1.367, 18.79], [5.674, 5.502, 18.861], [0.945, 6.265, 14.24], [2.155, 3.098, 21.331], [0.407, 6.94, 20.841], [3.907, 6.94, 20.841], [2.16, 9.786, 22.851], [3.863, 2.804, 17.349], [9.159, 6.981, 22.798], [5.677, 8.047, 18.814], [2.21, 8.079, 19.22], [0.407, 1.688, 20.849], [2.228, 5.507, 19.082], [9.045, 9.863, 15.372], [9.155, 3.1, 21.33], [2.103, 9.429, 17.665], [3.904, 1.689, 20.849], [5.66, 8.352, 21.322], [7.036, 5.466, 16.701], [3.909, 0.435, 22.431], [3.912, 9.468, 21.037], [9.1, 8.03, 19.195], [7.388, 1.359, 18.761], [0.407, 4.215, 21.039], [7.654, 7.32, 14.466], [9.22, 5.315, 15.561], [7.296, 9.186, 14.995], [5.084, 5.871, 11.84], [4.626, 7.121, 13.081], [0.171, 4.462, 14.572], [3.862, 10.369, 17.32], [1.24, 7.694, 13.171], [3.869, 5.31, 17.028], [5.723, 8.905, 15.787], [7.389, 10.273, 17.44], [5.998, 2.021, 14.035], [9.236, 0.326, 18.977], [9.173, 5.484, 18.459], [3.548, 3.982, 14.084], [9.075, 1.072, 14.463], [0.443, 8.172, 17.306], [5.624, 0.335, 19.053], [0.523, 0.189, 17.155], [5.608, 9.543, 17.509]]}, "structure_after_r2SCAN": {"cell_angstrom": [10.5, 10.5, 28.0], "elements": "O O O Si O Si O Si O O O Si Si O Si O Si O O Si O O O Si Si O O O Si Si O Si O Si O Si O Si O Si O O Si O Si O O O O Si O O O O O O O O O O Si O Si O Si O O O O O Si O O O O O Hf O Hf Hf Hf Hf O O O O Hf O O Hf O O Hf O O Hf O O Hf O O O Hf O O O O Hf O Hf Hf O O O Hf O Hf O Hf O Hf O O Hf O O O O O O O O O O Hf Hf O Hf O Hf O O Hf O O O Ga O Ga Ga O Ga O O O Ga O O Ga Ga O O O Ga", "tags": "00010110010111000001011011011100011010101001101101001010110000110101000111112111221121212222221222112111212122122211121211122221211211212212211211111111111111111111", "positions_angstrom": [[5.747, 2.725, 7.488], [1.735, 3.892, 5.519], [0.318, 4.396, 7.665], [6.157, 3.252, 8.952], [6.294, 5.914, 7.348], [6.168, 5.39, 10.918], [1.268, 3.832, 10.028], [0.259, 4.372, 6.038], [9.318, 0.576, 5.257], [8.165, 8.729, 10.785], [5.131, 6.697, 5.252], [9.661, 8.201, 11.127], [0.531, 4.968, 9.128], [0.585, 1.964, 11.779], [8.843, 1.992, 5.917], [10.344, 5.91, 5.635], [7.461, 5.685, 8.45], [9.013, 8.357, 5.897], [1.593, 8.544, 7.621], [6.583, 9.106, 11.106], [6.5, 4.325, 5.297], [5.512, 8.886, 9.878], [0.276, 8.845, 12.156], [5.953, 2.95, 5.898], [1.478, 7.886, 9.078], [6.083, 8.475, 12.547], [3.918, 0.04, 8.484], [9.615, 5.142, 9.916], [7.52, 5.865, 15.304], [4.199, 8.936, 8.902], [9.634, 3.344, 5.428], [9.035, 6.769, 6.099], [1.346, 0.962, 8.29], [1.137, 3.445, 11.591], [5.941, 2.504, 12.357], [6.416, 5.857, 5.718], [0.053, 8.221, 9.766], [2.049, 9.017, 6.139], [6.324, 1.885, 9.735], [10.226, 0.905, 8.32], [6.933, 6.384, 9.813], [4.352, 7.884, 7.591], [3.193, 3.701, 6.247], [1.502, 6.263, 9.078], [9.114, 5.228, 11.453], [0.735, 9.336, 5.281], [2.87, 8.42, 9.77], [7.569, 4.827, 11.672], [9.304, 1.963, 7.486], [6.823, 1.737, 11.25], [8.743, 6.346, 7.672], [9.842, 10.011, 7.594], [10.326, 4.365, 12.343], [4.4, 3.028, 5.334], [6.68, 0.162, 11.448], [3.531, 5.275, 6.728], [5.374, 4.268, 9.966], [2.568, 3.667, 12.213], [7.236, 1.981, 5.582], [2.794, 10.474, 6.246], [9.833, 9.723, 5.994], [7.792, 6.409, 5.144], [9.659, 1.267, 11.408], [8.372, 2.257, 11.341], [3.943, 6.858, 6.354], [9.817, 0.742, 9.876], [7.516, 4.09, 8.767], [9.408, 6.753, 11.871], [2.828, 7.73, 5.541], [3.059, 2.506, 7.369], [2.815, 0.906, 7.599], [6.753, 0.271, 14.187], [1.628, 2.318, 18.757], [0.71, 5.288, 16.34], [4.752, 2.89, 14.786], [9.323, 0.246, 12.58], [-0.094, 5.183, 21.945], [3.038, 7.659, 13.61], [8.474, 3.229, 16.624], [-0.124, 1.06, 18.245], [1.657, 7.847, 20.84], [6.905, 5.184, 21.945], [6.71, 2.156, 16.738], [-0.057, 2.63, 16.875], [6.906, 6.436, 20.361], [4.081, 5.441, 14.186], [8.655, 7.847, 20.843], [5.128, 2.304, 18.727], [6.903, 3.712, 20.557], [5.152, 2.596, 20.847], [-0.096, 8.962, 20.557], [8.654, 4.036, 22.372], [6.906, -0.069, 21.951], [6.903, 1.185, 20.369], [8.769, 2.188, 14.886], [-0.095, -0.07, 21.951], [5.16, 9.284, 22.372], [1.655, 4.034, 22.374], [3.476, 6.174, 18.27], [1.804, 3.876, 14.74], [6.908, 8.965, 20.554], [1.615, -0.166, 18.642], [7.054, 6.119, 18.247], [8.575, 2.282, 18.581], [5.15, 1.228, 22.323], [2.905, 7.343, 16.632], [1.653, 6.476, 22.312], [-0.016, 6.183, 18.172], [5.155, 6.479, 22.315], [3.404, 5.183, 21.943], [5.069, 3.438, 17.02], [3.402, 3.71, 20.555], [8.653, 9.282, 22.375], [8.657, 1.226, 22.323], [1.72, 3.577, 17.107], [7.681, 7.025, 16.455], [2.493, 6.094, 15.169], [1.652, 1.224, 22.326], [8.784, 8.897, 16.937], [5.152, 4.038, 22.369], [3.413, 0.857, 18.317], [5.274, 4.977, 18.416], [0.824, 6.394, 13.951], [1.653, 2.593, 20.85], [-0.095, 6.435, 20.36], [3.405, 6.436, 20.359], [1.658, 9.281, 22.37], [3.339, 2.296, 16.881], [8.657, 6.477, 22.317], [5.21, 7.509, 18.263], [1.694, 7.595, 18.761], [-0.095, 1.183, 20.368], [1.707, 5.023, 18.584], [8.572, 9.189, 14.87], [8.653, 2.596, 20.848], [1.605, 8.965, 17.212], [3.402, 1.184, 20.368], [5.158, 7.847, 20.84], [6.717, 4.735, 16.243], [3.407, -0.069, 21.95], [3.41, 8.963, 20.556], [8.602, 7.515, 18.712], [6.853, 0.755, 18.289], [-0.095, 3.71, 20.558], [6.888, 6.612, 14.053], [8.844, 4.903, 15.046], [6.84, 8.761, 14.261], [5.076, 6.057, 11.818], [4.939, 6.995, 13.421], [0.098, 4.773, 14.395], [3.398, 9.869, 16.787], [1.417, 7.832, 12.986], [3.447, 4.836, 16.671], [5.273, 8.205, 15.125], [6.822, 9.628, 16.922], [5.922, 1.81, 14.026], [8.707, -0.203, 18.434], [8.768, 4.975, 17.986], [3.486, 3.723, 13.745], [8.628, 0.502, 14.248], [-0.026, 7.686, 16.852], [5.109, -0.234, 18.59], [0.002, -0.302, 16.663], [5.062, 8.936, 16.921]]}, "run_times": ["melt and quench of 2 cells with the learned potential PET-MAD, 64 runs (164 atoms): 2,658 to 6,344 s each on 4 vCPUs (AMD EPYC, Intel Xeon).", "r²SCAN relaxation, 128 runs (164 atoms): 89 to 1,094 s each on 16 vCPUs (AMD EPYC, Intel Xeon).", "HSE06 single point, 4 runs (164 atoms): 358 to 728 s each on 16 vCPUs (AMD EPYC, Intel Xeon)."]}